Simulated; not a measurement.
{"formula": "Cs2LaUSe4", "space_group": "P2/m", "property": "relaxed structure and formation energy", "method": {"name": "r²SCAN+rVV10", "program": "dft", "known_error": "On compounds of Pa to Cm in our tests, with or without rVV10, it missed over 50 measured formation enthalpies by 0.07 to 0.08 eV per atom and 147 volumes by 2.2% on average. Its competing phases and elements may have used any of our builds. Put on one zero, their energies agreed within 0.13 meV per atom in nine of ten, but about one magnetic run in fifty ended in another state."}, "notes": ["A learned potential took the relaxation's first steps, and DFT finished it. No distortion of lower symmetry was looked for, except any that an order of spins or orbitals brings, so the crystal may be unstable against one.", "The hull is built from a list of measured and predicted phases of these elements, in the same method. Most of those were relaxed by a learned potential and then loosely by DFT, which in a few left the potential's cell as it was.", "In our tests the cohesive energies of Th to Cm missed by up to 1 eV per atom.", "A label such as Cs1 counts that element's sites, in the structure's order.", "The formation energy is relative to bcc Cs, double hcp La, α-U and trigonal Se.", "Our list of phases has no other structure of this formula, so none was compared.", "A partly filled 5f shell has several states in r²SCAN, and a calculation can end in one that is up to 0.1 eV per atom above the lowest, with another gap and another ranking of the magnetic orders.", "The moments on uranium are the spins alone, without the orbital moment, which opposes the spin and is usually as large or larger. The real moments on uranium, and their order, may be quite different, or they may vanish.", "Uranium has no stable isotope, so this crystal is radioactive.", "r²SCAN+rVV10 can choose the wrong magnetic order, or give one to a crystal that really has none."], "caution": "Some of these results are doubtful; see the notes after them.", "values": {"formation_energy_eV_per_atom": -1.858, "energy_above_hull_meV_per_atom": 2, "cohesive_energy_eV_per_atom": 4.68, "band_gap_eV": 0.19, "gap_is_direct": false, "least_direct_gap_eV": 0.21, "density_g_per_cm3": 5.7, "volume_Å3_per_atom": 34.94, "magnetic_order": "ferromagnetic", "kind_of_order_is_decided_in_this_method": false, "net_moment_μB_per_formula_unit": 3.0, "dimensions_of_bonding": 3, "is_polar": false, "nearest_neighbours_Å": {"U–Se": 2.97, "La–Se": 3.02, "Cs–Se": 3.59}, "neighbours": {"Cs1": "6 Se (4 at 3.63 and 2 at 3.64 Å) [CsSe₆ octahedron, angles 75 to 105°]", "Cs2": "6 Se at 3.59 Å", "La": "6 Se (4 at 3.02 and 2 at 3.03 Å) [LaSe₆ octahedron, angles 85 to 95°]", "U": "6 Se (2 at 2.97 and 4 at 2.99 Å) [USe₆ octahedron, angles 85 to 95°]", "Se1": "1 U at 2.97 Å, 2 La at 3.02 Å and 3 Cs (2 at 3.59 and 1 at 3.64 Å)", "Se2": "2 U at 2.99 Å, 1 La at 3.03 Å and 3 Cs (1 at 3.59 and 2 at 3.63 Å)"}, "lowest_mixture_of_other_formulas": [{"formula": "CsLaSe2", "space_group": "R-3m", "share_of_atoms": 0.5, "formation_energy_eV_per_atom": -2.095, "structure_is_by_analogy": true}, {"formula": "CsUSe2", "space_group": "P6_3/mmc", "share_of_atoms": 0.5, "formation_energy_eV_per_atom": -1.624, "structure_is_from": "Alexandria"}], "energy_above_that_mixture_meV_per_atom": 2}, "structure": {"cell": {"a": 7.63, "b": 4.402, "c": 8.701, "beta": 106.97}, "sites": [["Cs", "1a", 0, 0, 0], ["Cs", "1e", 0.5, 0.5, 0], ["La", "1f", 0, 0.5, 0.5], ["U", "1g", 0.5, 0, 0.5], ["Se", "2m", 0.2362, 0, 0.6926], ["Se", "2n", 0.2739, 0.5, 0.3087]], "relaxed_in": "r²SCAN+rVV10", "before_relaxation": {"source": "a calculated one from the Alexandria database", "space_group": "P2/m", "cell": {"a": 7.64, "b": 4.4, "c": 8.777, "beta": 106.85}, "sites": [["Cs", "1a", 0, 0, 0], ["Cs", "1e", 0.5, 0.5, 0], ["La", "1f", 0, 0.5, 0.5], ["U", "1g", 0.5, 0, 0.5], ["Se", "2m", 0.2392, 0, 0.6909], ["Se", "2n", 0.2802, 0.5, 0.313]]}}, "notes_on_the_results": {"notes": ["Through its 6 Se, La shares edges with 2 La and 4 U. Through its 6 Se, U shares edges with 4 La and 2 U. That count leaves out Cs.", "The magnetic order is undecided, since the states that were compared may fill their orbitals differently.", "The band gap is indirect, from Γ to the zone-boundary point k = (0.5, 0.5, −0.5). Both edges of the gap belong to the majority spin. The least direct gap within one spin lies at Γ. r²SCAN puts the filled 5f levels of uranium too high and the empty ones too low, so the real gap may be much wider than r²SCAN's. Here k is in the reciprocal axes of the conventional cell.", "Its bands and formation energy have no values with spin–orbit coupling, since the further runs for that didn't find the crystal's gap again, even without the coupling. Those runs have no gap, with the coupling or without it."]}, "run_times": {"relaxation_and_ground_state": ["The learned potential PET-OMat, first guess at the structure, which DFT may not use (8 atoms): 7 s on 4 vCPUs (Intel Xeon).", "r²SCAN+rVV10 single point (8 atoms, 36 k-points, spin-polarised): 2.9 min on 4 vCPUs (Intel Xeon).", "r²SCAN+rVV10 single point, 17 runs (spin-polarised): from 36 s (8 atoms, 192 k-points, light settings) to 7.3 min (16 atoms, 84 k-points, light settings) on 16 vCPUs, summing to 48 min.", "r²SCAN+rVV10 relaxation, with its SCF unconverged, 2 runs (8 atoms, spin-polarised): 2.5 min (140 k-points) and 4.7 min (320 k-points) on 16 vCPUs (Intel Xeon).", "r²SCAN+rVV10 relaxation, 3 runs (spin-polarised): from 3.0 min (16 atoms, 36 k-points, 2 steps) to 6.4 min (8 atoms, 140 k-points, 5 steps) on 16 vCPUs (Intel Xeon), summing to 14 min.", "r²SCAN+rVV10 relaxation (8 atoms, 320 k-points, spin-polarised, 2 steps): 3.8 min on 32 vCPUs (AMD EPYC).", "r²SCAN+rVV10 single point (8 atoms, 168 k-points, light settings): 19 s on 4 vCPUs (Intel Xeon).", "r²SCAN+rVV10 single point with band energies, 3 runs (8 atoms, 320 k-points, spin-polarised): from 4.2 min to 11 min (both of those: bands at 118 k-points) on 16 vCPUs, summing to 23 min.", "r²SCAN+rVV10 single point with band energies (8 atoms, 48 k-points, bands at 13 k-points, spin-polarised): 7.7 min on 4 vCPUs (Intel Xeon).", "r²SCAN+rVV10+SOC single point with band energies (8 atoms, 48 k-points, bands at 13 k-points): 3.1 min on 16 vCPUs (Intel Xeon).", "Together these used 28 vCPU-hours."]}}